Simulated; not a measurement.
{"formula": "AuRu(PO4)2", "space_group": "P-1", "property": "electronic permittivity and Born charges", "method": {"name": "HSE06 perturbation theory, with the ions held, on the structure from r²SCAN, in its magnetic order", "program": "dft", "known_error": "In our tests of HSE06 on 15 magnetic insulators, beside four in which it gave no value or didn't finish, the electronic permittivity was typically 6% from the measured one, and no crystal's mean error was much over 10%, except in two compounds of Eu, whose values were 20 and 51% too high, but no tested crystal had a moment on a 4d or 5d metal."}, "notes": ["The indices and the reflectance, at normal incidence, hold well below the gap and above the vibrations, and the polarisability is by Clausius and Mossotti's relation. A single permittivity is a mean over directions, and the single index and the reflectance follow from the mean electronic permittivity. The principal indices are listed lowest first, and the birefringence is their spread.", "Tensors have x along a and y in the plane of a and b, and a Born tensor is that of the atom at its site's listed position, with a row for each direction of the field. An element's sites are numbered in the structure's order.", "The structure's stability wasn't tested in HSE06.", "The values leave out spin–orbit coupling.", "The remaining notes are on the crystal's structure and ground state.", "The magnetic orders were compared without spin–orbit coupling, which is strong on Ru, and can change which is lowest.", "r²SCAN can choose the wrong magnetic order, or give one to a crystal that really has none."], "caution": "Some of these results are doubtful; see the notes after them.", "structure": {"cell": {"a": 4.694, "b": 4.998, "c": 7.328, "alpha": 81.32, "beta": 87, "gamma": 64.5}, "sites": [["Au", "1a", 0, 0, 0], ["Ru", "1b", 0, 0, 0.5], ["P", "2i", 0.3524, 0.3135, 0.712], ["O", "2i", 0.2253, 0.2243, 0.5542], ["O", "2i", 0.2278, 0.2586, 0.9016], ["O", "2i", 0.2771, 0.8756, 0.2825], ["O", "2i", 0.2886, 0.6448, 0.6674]], "relaxed_in": "r²SCAN", "starting_structure": "a calculated one from the Alexandria database"}, "values": {"electronic_permittivity": 4.43, "refractive_index": 2.1, "principal_refractive_indices": [1.945, 2.107, 2.249], "birefringence": 0.304, "reflectance_below_the_gap": 0.126, "electronic_polarisability_Å3_per_formula_unit": 19.5, "electronic_permittivity_tensor": [[4.34, 0.27, 0.22], [0.27, 3.95, -0.08], [0.22, -0.08, 4.99]], "born_charges_e": [{"site": "Au", "mean": 2.39, "tensor": [[2.39, 0.62, 0.21], [0.67, 1.2, -0.29], [0.04, -0.77, 3.59]]}, {"site": "Ru", "mean": 4.7, "tensor": [[5.03, 1.05, -0.61], [0.2, 5.37, -0.27], [0.46, 0.76, 3.71]]}, {"site": "P", "mean": 4.72, "tensor": [[5.14, -0.51, 0.37], [0.59, 5.13, -0.07], [-0.19, -0.44, 3.9]]}, {"site": "O1", "mean": -2.22, "tensor": [[-2.99, -1.3, -1.33], [-1.33, -1.93, -0.86], [-1.08, -0.63, -1.75]]}, {"site": "O2", "mean": -1.79, "tensor": [[-1.87, -0.24, 0.89], [-0.52, -1.15, 0.46], [1.02, 0.32, -2.35]]}, {"site": "O3", "mean": -2.1, "tensor": [[-2.79, 1.22, 0.36], [0.85, -1.52, -0.39], [0.12, -0.24, -1.98]]}, {"site": "O4", "mean": -2.16, "tensor": [[-1.19, 0, -0.09], [-0.01, -3.82, 1.15], [-0.13, 1.0, -1.48]]}]}, "ground_state": {"method": "r²SCAN", "program": "dft", "energy_above_hull_meV_per_atom": 60, "magnetic_order": "antiferromagnetic"}, "notes_on_the_results": {"notes": ["Where the gap without exact exchange is narrow or closed, as it is here, HSE06's electronic permittivity can be far off.", "The remaining notes are on the crystal's structure and ground state.", "The crystal's relaxation began in space group C2/m with 12 atoms in the primitive cell, and didn't keep that symmetry.", "Against the structure on which the magnetic orders were first compared, the lowest one's relaxation strains the crystal by up to 7.1% and shifts atoms by up to 0.40 Å.", "Without a U, the gap in r²SCAN of a compound with moments on an open d shell can be several times too narrow."]}, "run_times": {"this_property": ["HSE06 single point (24 atoms, 32 k-points, spin-polarised): 73 s on 16 vCPUs (Intel Xeon).", "HSE06 DFPT permittivity and Born charges with their ground state (24 atoms, 32 k-points, further k-points of its own for the field's response, spin-polarised): 15 min on 32 vCPUs (Intel Xeon).", "Together these used 8.4 vCPU-hours."]}}